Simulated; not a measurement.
{"formula": "Na2CuH3", "space_group": "Cmce", "property": "doping limits", "method": {"name": "r²SCAN supercells of the charged native defects, at one k-point, corrected for their size, and set against HSE06's band edges", "program": "VASP 6.6.1, with our DFT code for the band edges and the permittivity, and pydefect 0.10.1 for the correction", "known_error": "Where two crystals' limits differed by 0.75 eV or more, the one with the lower value had reached the higher measured carrier density in 26 of 26 p-type pairs, mostly against three oxides, and 36 of 47 n-type ones, and in wide gaps the limits can be too hopeful by 0.7 eV or more."}, "notes": ["A limit is the Fermi level at which the first of these native defects costs nothing, and says nothing of whether a dopant dissolves or is shallow.", "Aligned by the mean electrostatic potential, HSE06's valence-band top lies 0.68 eV below r²SCAN's, and its conduction-band bottom 0.06 eV above r²SCAN's, whose gap is 2.90 eV with the supercell's settings. HSE06 can make a gap this wide too narrow, and both limits too hopeful. In our tests the limits were up to 0.7 eV too hopeful in main-group oxides and nitrides, and the gaps fell shortest in salts, while those of titanates and a tantalate were about right. The chemical potentials are bounded by the crystal's competing phases, calculated in our DFT code with r²SCAN at 0 K, and by H₂ at 1000 K and 1 bar, with free energies from CODATA and the NIST-JANAF tables. Any lower form of its own formula is ignored.", "The remaining notes are on the crystal's structure and ground state.", "The gap in r²SCAN is typically 20 to 30% too narrow, by our tests."], "caution": "The crystal's structure or ground state is in some doubt; see the notes after the results.", "structure": {"cell": {"a": 5.058, "b": 9.865, "c": 11.423}, "sites": [["Na", "8f", 0, 0.0472, 0.1527], ["Na", "8f", 0, 0.1508, 0.5708], ["Cu", "8f", 0, 0.2462, 0.3298], ["H", "8e", 0.25, 0.303, 0.25], ["H", "8f", 0, 0.0868, 0.366], ["H", "8f", 0, 0.1553, 0.9456]], "relaxed_in": "r²SCAN", "starting_structure": "a guess, made by putting other elements into another crystal's structure, and relaxing or resizing it with learned potentials"}, "values": {"host_band_gap_eV": 3.65, "p_type_limit_above_valence_band_eV": 0.61, "n_type_limit_below_conduction_band_eV": 1.26, "growth_for_these_limits": "the one that needs the least gas", "are_only_lower_bounds": true}, "ground_state": {"method": "r²SCAN", "program": "our DFT code", "energy_above_hull_meV_per_atom": 0, "magnetic_order": "none"}, "notes_on_the_results": {"notes": ["The limits are from vacancies of Na, Cu and H; interstitial Na, Cu and H; the antisites Na on H and Cu on H. Net charges are in brackets, with any spin. With its electrons paired, each is taken at its usual charges, or, if it has none, at growing charges of both signs, up to one that is too great for it, and beyond 4 only as far as its ions' full charges lead. Unpaired electrons are tried where one of those states has a level for them. A listed state needn't be the defect's stable one anywhere in the gap, and at a high charge may include carriers that the host traps beside it. The supercell has 96 atoms, and its images lie 10.1 Å apart. There, at one mean-value k-point, away from Γ, VASP relaxed 63 defect structures with PBEsol, and then, with r²SCAN, each defect's best at each charge that it held. A relaxation stops, often at its first step in the second functional, once it is predicted to gain under 4 meV more in the first or 8 meV in the second, and that gain is counted. One that runs out of steps may have up to 50 meV left. The size correction (after Kumagai and Oba) uses a static permittivity of 9.9 to 12.4 by axis.", "p-type limit: 0.61 eV, counted from the valence-band top into the gap. With the Fermi level there, the H vacancy (+) costs nothing. This is with chemical potentials, counted from the elements at 0 K, of −0.38 eV for Na, 0.00 eV for Cu and −0.20 eV for H, in equilibrium with elemental Cu and solid NaH from the Materials Project. By these energies the crystal can't form from H₂ at 1000 K and 1 bar (−0.71 eV for H), so the growth that needs the least of that gas is taken, whether or not it is the best. For p-type doping it is usually the worst.", "In that growth, with the Fermi level at the valence-band top, the formation energies, in the order in which the donors would pin it, are −0.61 eV for the H vacancy (+), −0.36 eV for interstitial Na (+), −0.60 eV for Na on H (2+), −0.52 eV for Cu on H (2+), −0.06 eV for interstitial H (+), 0.09 eV for interstitial Cu (+), 0.77 eV for Na on H (+, spin 1/2) and 1.11 eV for Cu on H (+, spin 1/2). Around the H vacancy (+), its nearest Cu (at first 1.64 Å away) moves about 0.35 Å outwards.", "n-type limit: 1.26 eV, counted from the conduction-band bottom into the gap. With the Fermi level there, the Na vacancy (−) costs nothing. This is in the same growth.", "In that growth, with the Fermi level at the conduction-band bottom, the formation energies, in the order in which the acceptors would pin it, are −1.26 eV for the Na vacancy (−), −1.08 eV for the Cu vacancy (−), −0.40 eV for interstitial H (−), −0.28 eV for the H vacancy (−), 1.65 eV for Cu on H (2−) and 2.04 eV for Cu on H (−, spin 1/2). For Na on H (2−) and Na on H (4−) there is only a rough estimate from PBEsol, by which each would pin the Fermi level later. Around the Na vacancy (−), its 5 nearest H (at first 2.29 to 2.60 Å away) move about 0.15 Å outwards.", "Na on H (4+), Na on H (3+), Cu on H (4+) and Cu on H (3+) are left out, since each doesn't hold that charge here, and takes electrons from the valence band or from distant atoms. Cu on H (4−) and Cu on H (3−) are left out, since each doesn't hold that charge here, and gives electrons to the conduction band or to distant atoms. Whether a defect holds a charge was tested only in PBEsol or r²SCAN, so a state that is left out might be held with the Fermi level between r²SCAN's band edge and HSE06's. The p-type limit lies beyond r²SCAN's own band edge, so such a state could pin the Fermi level sooner. Cu on Na wasn't calculated, being neutral at the ions' usual charges. But such an added ion may take another charge, so a limit may be too hopeful.", "The remaining notes are on the crystal's structure and ground state.", "Learned potentials relaxed some other structures of this formula and put them higher, and DFT didn't calculate them, so one may still be lower."]}, "run_times": {"this_property": ["Our DFT code, r²SCAN single point (24 atoms, 30 k-points): 9 s on 4 vCPUs (Intel Xeon).", "Our DFT code, HSE06 single point with band energies (24 atoms, 30 k-points, bands at 2 k-points): 54 s on 16 vCPUs (AMD EPYC).", "Our DFT code, r²SCAN single point with band energies (24 atoms, 108 k-points, bands at 4 k-points): 18 s on 4 vCPUs (Intel Xeon).", "Our DFT code, r²SCAN DFPT Γ-point phonons, permittivity and Born charges with their ground state (24 atoms, 81 k-points, further k-points of its own for the field's response): 84 s on 16 vCPUs (Intel Xeon).", "pydefect, finite-size charge corrections, 77 runs: 1 to 5 s each on 4 vCPUs, summing to 2.8 min.", "Its runs, timed or not, include those on the perfect crystal, and any on an element, but not those behind its hull of competing phases."]}}